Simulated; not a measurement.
{"formula": "CrCoSi", "space_group": "Pnma", "property": "surface energy and band edges", "of": {"face": "(1 0 0)", "termination": "Cr, with Co at 0.75 Å beneath it as cut"}, "method": {"name": "r²SCAN on a slab", "program": "dft", "known_error": "Magnets with a gap are untested, and on ten faces of other crystals ionisation energies were on average 0.8 eV too low in r²SCAN and 0.4 eV off in HSE06, and up to 1.7 and 1.1 too low."}, "notes": ["The slab was started in the crystal's magnetic order, and no other was tried at the face.", "The band edges given are the crystal's own.", "The surface stress is rough: in our test on one face of a metal, it went from 0.8 to 1.9 N/m with the mesh and the thickness.", "The moments are sizes, for each element's outermost atoms, however deep those lie. Each is within a sphere whose radius is about 0.4 of its atom's shortest bond, so a change in that bond at the face changes the value by that alone.", "The slab's atoms weren't shaken in DFT, so any distortion that orders the orbitals at the face may have been missed. In our tests with a U on six faces whose ions have a choice of orbitals, shaking lowered two surface energies, by 12 and 23%.", "The slab is bare and stoichiometric. A learned potential (PET-OMat) chose its cut and starting positions, from which r²SCAN relaxed it, with its middle held. A reconstruction may have been missed.", "The remaining notes are on the crystal's structure and ground state.", "In an intermetallic compound, boride, carbide or silicide of a transition metal, the gap in r²SCAN can be too wide as well as too narrow.", "r²SCAN can choose the wrong magnetic order, or give one to a crystal that really has none."], "caution": "Some of these results are doubtful; see the notes after them.", "structure": {"cell": {"a": 5.824, "b": 3.672, "c": 6.71}, "sites": [["Cr", "4c", 0.0205, 0.25, 0.1838], ["Co", "4c", 0.1485, 0.25, 0.5598], ["Si", "4c", 0.2715, 0.25, 0.877]], "relaxed_in": "r²SCAN", "starting_structure": "a calculated one from the Materials Project", "slab": {"atoms": 36, "thickness_A": 17.5, "surface_cell": {"a": 3.67, "b": 6.71, "gamma": 90.0}}}, "values": {"surface_energy_J_per_m2": 2.62, "ionisation_energy_eV": 4.03, "electron_affinity_eV": 3.67, "work_function_eV": 3.91, "gap_at_face_eV": 0.0, "tensile_surface_stress_averaged_over_directions_N_per_m": -0.8, "outer_atoms_move_out_from_slab_middle_A": {"Cr": -0.12}, "moment_within_spheres_of_topmost_atoms_μB": {"Cr": 3.39, "Co": 0.85}, "their_moment_within_spheres_in_the_crystal_μB": {"Cr": 2.72, "Co": 0.31}}, "ground_state": {"method": "r²SCAN", "program": "dft", "energy_above_hull_meV_per_atom": 0, "magnetic_order": "antiferromagnetic"}, "notes_on_the_results": {"notes": ["The slab has no gap. That may be because its faces have states of their own, but also because its d or f electrons have filled other orbitals than in the crystal, so all its values are doubtful.", "A calculation of the band edges in HSE06 failed, since the slab's spins changed in one of its runs.", "The cut breaks 16.2 Cr–Si (2.54 Å) and 8.1 Co–Si (2.24 Å) bonds per nm², besides 24.3 Cr–Co (2.70 to 2.71 Å), 16.2 Cr–Cr (3.04 to 3.08 Å) and 8.1 Co–Co (2.65 Å) contacts, for the two new faces together."]}, "run_times": {"this_property": ["The learned potential PET-OMat, first guess at the structure, which DFT may not use (12 atoms): 8 s on 4 vCPUs (AMD EPYC).", "The learned potential PET-OMat, screening and relaxations of candidate slabs, 4 runs (at most 96 atoms): from 55 s (1 face) to 3.2 min (13 faces) on 16 vCPUs, summing to 6.2 min.", "r²SCAN relaxation in a fixed cell, 9 runs (spin-polarised, cell with vacuum): from 45 s (24 atoms, 24 k-points, 5 steps) to 3.2 min (60 atoms, 50 k-points, 3 steps) on 16 vCPUs (AMD EPYC), summing to 14 min.", "r²SCAN single point, 11 runs (spin-polarised): from 24 s (24 atoms, 18 k-points, cell with vacuum) to 4.9 min (60 atoms, 105 k-points, cell with vacuum) on 16 vCPUs (AMD EPYC), summing to 17 min.", "r²SCAN single point (12 atoms, 1,575 k-points, spin-polarised): 6 s on one H100 GPU.", "HSE06 single point with band energies (12 atoms, 54 k-points, bands at 5 k-points, spin-polarised): 64 s on 16 vCPUs (AMD EPYC).", "HSE06 single point (12 atoms, 54 k-points, spin-polarised): 1.8 min on 16 vCPUs (AMD EPYC).", "r²SCAN single point with band energies, 2 runs (12 atoms, bands at 1 k-point, spin-polarised): 17 s (54 k-points) and 31 s (160 k-points) on 4 vCPUs (AMD EPYC).", "HSE06 single point, 3 runs (spin-polarised, cell with vacuum): from 6.0 min (24 atoms, 24 k-points) to 12 min (36 atoms, 18 k-points) on 16 vCPUs (AMD EPYC), summing to 27 min.", "Together these used 18 vCPU-hours and 6 s of an H100.", "These runs were for 3 cuts of its faces together."]}}